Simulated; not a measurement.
{"formula": "LaTh3As4", "space_group": "Cmmm", "property": "electric field gradients and quadrupole couplings", "method": {"name": "r²SCAN+rVV10", "program": "dft", "known_error": "In our tests on 74 crystals, 83 quadrupole couplings of various elements lay typically 10% from the measured ones, and within 25% four times in five, though small ones can be far off."}, "notes": ["The gradients are for atoms at rest. Vzz is the tensor's principal value of largest size. A coupling is the size of eQVzz/h, for the isotope's tabulated quadrupole moment Q (Stone, IAEA, INDC(NDS)-0833, 2021). A site's number counts its element's sites in the structure's order.", "Spin–orbit coupling is left out, which can move the gradients at and beside Th. In our tests it moved some heavy elements' by next to nothing, and Bi's in Bi₂Se₃ by over half.", "We haven't compared a gradient at Th1 and Th2 with measurement, so the known error doesn't cover it."], "caution": "Some of these results are doubtful; see the notes after them.", "structure": {"cell": {"a": 8.529, "b": 12.067, "c": 4.263}, "sites": [["La", "2a", 0, 0, 0], ["Th", "2b", 0.5, 0, 0], ["Th", "4f", 0.25, 0.25, 0.5], ["As", "4h", 0.2552, 0, 0.5], ["As", "4i", 0, 0.2523, 0]], "relaxed_in": "r²SCAN+rVV10", "starting_structure": "a calculated one from the Alexandria database"}, "values": {"sites": {"La": {"Vzz_1e21_V_per_m2": -0.6, "asymmetry": 0.43, "isotope": "139La", "quadrupole_coupling_size_MHz": 2.98, "highest_NQR_line_MHz": 0.626}, "Th1": {"Vzz_1e21_V_per_m2": -1.79, "asymmetry": 0.15, "isotope": "229Th", "quadrupole_coupling_size_MHz": 135, "highest_NQR_line_MHz": 40.3}, "Th2": {"Vzz_1e21_V_per_m2": 1.66, "asymmetry": 0.97, "isotope": "229Th", "quadrupole_coupling_size_MHz": 125, "highest_NQR_line_MHz": 33.1}, "As1": {"Vzz_1e21_V_per_m2": 0.25, "asymmetry": 0.2, "Vzz_axis": "along b (towards a neighbouring Th)", "isotope": "75As", "quadrupole_coupling_size_MHz": 1.9, "highest_NQR_line_MHz": 0.957}, "As2": {"Vzz_1e21_V_per_m2": -0.05, "asymmetry": 0.83, "Vzz_axis": "along b (along its bonds to La and Th)", "isotope": "75As", "quadrupole_coupling_size_MHz": 0.396, "highest_NQR_line_MHz": 0.219}}}, "ground_state": {"method": "r²SCAN+rVV10", "program": "dft", "energy_above_hull_meV_per_atom": 3, "magnetic_order": "none"}, "notes_on_the_results": {"notes": ["At As2, a coarser mesh of k-points changes the gradient by 29%.", "By Löwdin's projections, As1's p orbital along the axis of Vzz holds 1.29 electrons, and the two across it 1.29 each on average; As2's p orbital along the axis of Vzz holds 1.28 electrons, and the two across it 1.28 each on average. These counts move charge from anions to cations, so they compare only between sites with like neighbours, and to about 0.03 electron. In our tests an imbalance of under 0.2 electron followed the gradient poorly.", "At La, Th1 and Th2, a coarser mesh of k-points may change the gradient by up to a quarter, or by 0.04 × 10²¹ V/m² where it is small.", "Where the asymmetry is near 1, Vzz's sign and axis say little."]}, "run_times": {"this_property": ["r²SCAN+rVV10 single point with electric field gradients, 2 runs (8 atoms): 20 s (864 k-points) and 31 s (1,920 k-points) on 16 vCPUs (Intel Xeon).", "r²SCAN+rVV10 single point (8 atoms, 384 k-points): 43 s on 4 vCPUs (Intel Xeon).", "Together these used 16 vCPU-minutes."]}}